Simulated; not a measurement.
{"formula": "C8H15N3O2S", "space_group": "P-1", "property": "Bader charges", "method": {"name": "r²SCAN+rVV10, with Bader's analysis of the density", "program": "our DFT code", "known_error": "In our tests on over 100 crystals, our DFT code's and VASP's mean charges of an element differed by 0.01 e in the median, and by about 0.3 e at most, in perchlorates, where our DFT code's match a calculation with all the electrons."}, "notes": ["Sites are numbered by element in the order of the structure's list, and are given only where an element's atoms differ by 0.05 e or more.", "A Bader charge is not an oxidation state: in a salt it's usually smaller, and in an alloy it also counts how the atoms share the space.", "Our own script averages the atoms' charges, and gives any maximum of the density on a bond between two like atoms of a non-metal or metalloid to those atoms.", "The remaining notes are on the crystal's structure and ground state.", "In a crystal of molecules, the gap in r²SCAN+rVV10 was typically 35 to 45% narrower than by G₀W₀ in our tests."], "values": {"mean_charges_e": {"C": 0.48, "H": 0.17, "O": -1.27, "N": -1.25, "S": -0.06}, "charges_of_unlike_sites_e": {"C1": -0.03, "C2": -0.02, "C3": 0.33, "C4": 0.73, "C5": 0.35, "C6": 1.27, "C7": 1.24, "C8": 0.01, "H1": 0.01, "H2": 0.03, "H3": 0.05, "H4": 0.01, "H5": 0.03, "H6": 0.07, "H7": 0.02, "H8": 0.06, "H9": 0.06, "H10": 0.46, "H11": 0.04, "H12": 0.52, "H13": 0.51, "H14": 0.54, "H15": 0.06}, "mean_basin_volumes_Å3": {"C": 8.2, "H": 5.4, "O": 16.2, "N": 12.8, "S": 30.6}}, "structure": {"cell": {"a": 8.326, "b": 8.696, "c": 8.845, "alpha": 99.28, "beta": 117.36, "gamma": 108.91}, "sites": [["C", "2i", 0.0772, 0.0384, 0.2795], ["C", "2i", 0.0969, 0.3748, 0.6439], ["C", "2i", 0.1393, 0.0278, 0.8808], ["C", "2i", 0.2159, 0.7779, 0.858], ["C", "2i", 0.2807, 0.5222, 0.8194], ["C", "2i", 0.3463, 0.0087, 0.7584], ["C", "2i", 0.4084, 0.7545, 0.7215], ["C", "2i", 0.4283, 0.9135, 0.7018], ["H", "2i", 0.0413, 0.6186, 0.3807], ["H", "2i", 0.0829, 0.037, 0.405], ["H", "2i", 0.0864, 0.2494, 0.6546], ["H", "2i", 0.1087, 0.3825, 0.5271], ["H", "2i", 0.1401, 0.9543, 0.2495], ["H", "2i", 0.145, 0.0105, 1.0018], ["H", "2i", 0.1716, 0.1715, 0.3018], ["H", "2i", 0.2302, 0.1652, 0.9142], ["H", "2i", 0.2652, 0.52, 0.9346], ["H", "2i", 0.2616, 0.5652, 0.2356], ["H", "2i", 0.4197, 0.5149, 0.8501], ["H", "2i", 0.4449, 0.6495, 0.4603], ["H", "2i", 0.4514, 0.5103, 0.3111], ["H", "2i", 0.4974, 0.7144, 0.3055], ["H", "2i", 0.5115, 0.9662, 0.6428], ["O", "2i", 0.3581, 0.1525, 0.7461], ["O", "2i", 0.4737, 0.6603, 0.6676], ["N", "2i", 0.2395, 0.9337, 0.8358], ["N", "2i", 0.3062, 0.6938, 0.8061], ["N", "2i", 0.4139, 0.6114, 0.3279], ["S", "2i", 0.0823, 0.6927, 0.9468]], "relaxed_in": "r²SCAN+rVV10", "starting_structure": "a measured one from the Crystallography Open Database"}, "ground_state": {"method": "r²SCAN+rVV10", "program": "our DFT code", "energy_above_hull_meV_per_atom": 114, "magnetic_order": "none"}, "notes_on_the_results": {"notes": ["The remaining notes are on the crystal's structure and ground state.", "Its volume ends 6% smaller than in the measured structure from which it began. The calculation leaves out thermal and zero-point expansion."]}, "run_times": {"this_property": ["Our DFT code, r²SCAN+rVV10 single point with Bader charges (58 atoms, 100 k-points): 35 s on 16 vCPUs (AMD EPYC)."]}}